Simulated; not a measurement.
{"material": "amorphous Ga₃₆In₃₂Zn₃₂ oxide", "nominal_atomic_percent": {"Ga": 15.38, "In": 13.68, "O": 57.26, "Zn": 13.68}, "how_its_cells_were_made": "The learned potential PET-MAD-S 1.6 cooled 6 melts of about 102 atoms (starting temperature 3100 to 3600 K) at 69 to 79 K/ps, with its pressure corrected to DFT's, to 45% of their starting temperature, and then to 300 K in a few ps. VASP, in r²SCAN+rVV10 without spin, then relaxed each glass's atoms and volume at 0 K. Springs kept the hot anions from pairing. So fast a quench leaves more disorder than a real glass has, and the composition may really crystallise or unmix.", "cell": "Number 4 of 6. One cell's values scatter about the glass's.", "atoms_in_the_cell": {"Ga": 16, "In": 14, "O": 59, "Zn": 14}, "structure": {"method": "A learned potential's quench, last relaxed in r²SCAN+rVV10 by our DFT code.", "cubic_cell_side_angstrom": 11.094, "positions_angstrom": {"Ga": [[9.5, 3.22, 9.6], [2.58, 4.85, 1.07], [6.18, 6.33, 8.22], [8.58, 7.59, 5.36], [8.07, 5.43, 10.8], [1.77, 0.42, 8.26], [5.53, 0.4, 5.56], [0.59, 6.03, 2.7], [1.86, 3.19, 9.64], [3.01, 9.99, 5.73], [8.02, 0.12, 8.56], [5.82, 4.07, 2.81], [10.37, 3.03, 5.97], [6.48, 9.41, 3.34], [7.59, 2.14, 4.48], [8.86, 4.67, 3.73]], "In": [[1.03, 8.33, 7.99], [4.59, 1.24, 8.4], [5.28, 3.93, 5.74], [4.92, 4.2, 10.53], [0.74, 8.63, 4.31], [8.2, 2.12, 1.43], [5.05, 9.19, 8.56], [10.56, 11.0, 10.18], [1.78, 1.13, 0.96], [8.97, 10.78, 5.45], [5.52, 7.47, 0.95], [8.67, 8.28, 8.51], [8.68, 7.34, 2.06], [0.21, 7.75, 0.06]], "O": [[1.94, 7.99, 9.87], [5.0, 8.49, 2.68], [8.61, 3.55, 5.22], [3.34, 10.61, 8.92], [7.05, 6.13, 1.28], [3.11, 4.68, 9.38], [8.69, 1.2, 3.38], [10.19, 1.26, 6.17], [5.88, 2.69, 4.17], [1.49, 6.57, 4.27], [5.08, 5.26, 3.99], [6.71, 7.98, 8.98], [0.81, 9.84, 0.37], [7.68, 3.79, 2.67], [10.48, 7.52, 9.04], [10.32, 4.72, 6.66], [10.57, 4.61, 3.15], [1.13, 1.24, 10.07], [8.89, 4.92, 8.99], [10.66, 10.38, 4.23], [9.14, 1.49, 9.11], [7.27, 0.92, 5.86], [0.84, 1.39, 2.74], [4.99, 2.24, 10.06], [6.21, 11.03, 8.64], [1.17, 6.05, 0.93], [0.15, 3.79, 9.38], [6.75, 0.75, 1.01], [6.4, 4.76, 7.21], [10.78, 7.72, 2.49], [6.4, 5.46, 9.88], [4.71, 10.03, 6.44], [8.66, 3.64, 0.11], [8.69, 9.98, 9.94], [3.28, 4.45, 6.02], [8.64, 9.99, 7.31], [4.65, 1.87, 6.4], [5.07, 3.33, 1.36], [4.4, 6.98, 8.11], [8.36, 6.41, 3.94], [1.92, 8.63, 6.2], [0.97, 2.84, 5.19], [2.13, 0.45, 6.32], [9.61, 0.58, 0.87], [2.31, 3.16, 0.37], [2.53, 2.19, 8.2], [7.53, 9.04, 1.81], [2.46, 9.93, 3.95], [3.54, 0.06, 1.05], [10.38, 7.78, 5.67], [7.97, 6.9, 6.94], [7.78, 9.11, 4.64], [1.28, 6.24, 7.56], [5.46, 10.89, 3.81], [0.39, 10.32, 8.38], [4.5, 8.59, 10.61], [2.24, 4.53, 2.84], [4.03, 5.89, 0.55], [9.38, 6.75, 0.2]], "Zn": [[7.87, 10.42, 0.52], [10.3, 0.24, 2.6], [3.17, 5.48, 4.27], [3.06, 5.56, 7.59], [5.01, 1.39, 0.73], [3.44, 6.82, 9.95], [10.83, 5.54, 8.59], [0.71, 0.75, 5.0], [8.36, 4.94, 7.06], [0.92, 3.21, 3.28], [3.87, 10.14, 2.69], [2.78, 9.67, 10.72], [2.6, 2.57, 6.27], [0.37, 6.1, 5.85]]}}, "density": {"method": "The volume that VASP's r²SCAN+rVV10 gave after the learned potential's quench.", "known_error": "It was 4% from the measured density (root mean square) in 45 oxide glasses and dense films.", "g_per_cm3": 5.57}, "thermal_conductivity": {"method": "Calculated by the harmonic theory of Allen and Feldman, in r²SCAN+rVV10 without spin, by our plane-wave PAW DFT code. That relaxed the cell's atoms again at its volume, to 0.003 eV/Å, and found its force constants by perturbation theory, at 500 eV and Γ. They were interpolated to 4×4×4 wavevectors, with the long-ranged forces of the Born charges. A mode's diffusivity sums its couplings to the others by the heat flux, and we gave that sum's delta function a Gaussian's standard deviation of 0.94 meV, which is four spacings of the lower half of the modes. The modes have Bose–Einstein statistics, and the structure is frozen at every temperature. Anharmonicity, the long free paths of sound waves, any electrons' heat and a film's interfaces are left out.", "known_error": "It usually reads low, and it failed its check on films. For about 55 bulk oxide glasses at room temperature, it gave a median 0.8 of the measured value, and 0.65 to 1.1 for eight in ten. About a quarter of those were measured as diffusivities, which we multiplied by our own heat capacities. For 19 oxide and nitride films the median was 0.8 too, but that range was 0.5 to 1.6, and it predicted the changes between one laboratory's films no better than assuming none. In–Zn and In–Ga–Zn oxides read 0.45 to 0.75, and no oxide of Hf or Zr could be checked. Other temperatures are nearly unchecked, and the cold values can be much lower still, as Si₃N₄'s was at 100 K.", "at_300_k_w_per_m_k": 0.711, "along_x_y_and_z_at_300_k_w_per_m_k": [0.735, 0.723, 0.675], "by_temperature_w_per_m_k": {"100 K": 0.424, "150 K": 0.542, "200 K": 0.621, "250 K": 0.674, "300 K": 0.711, "400 K": 0.756, "500 K": 0.781, "600 K": 0.795}}, "dielectric_response": {"method": "Perturbation theory in r²SCAN+rVV10 by our DFT code, on a shifted 2×2×2 mesh, with the ions' part from the harmonic modes at Γ. One soft mode can dominate that part in a cell.", "known_error": "These weren't themselves checked against measurements. In 356 oxide cells both constants were a median 2% above those of a method in VASP, whose static constant erred by about 25% against measured oxides. That one was 1.6 to 1.8 times too high for five of nine films with much La or Zr, and only 0.4 to 0.6 of the four highest measured constants, those of Nb₂O₅, SrTa₂O₆, LaLuO₃ and a bismuth borate.", "electronic_dielectric_constant": 3.88, "static_dielectric_constant": 14.0, "mean_born_charges_e": {"Ga": 2.83, "In": 3.15, "O": -2.01, "Zn": 2.1}}, "run_times": ["r²SCAN+rVV10 relaxation, perturbation theory with a field and Allen–Feldman sums in our DFT code (103 atoms): 673 s on 16 vCPUs (AMD EPYC)."]}